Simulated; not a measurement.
{"fragment": "CH3CH2O", "formula": "C2H5O", "covered_by": "acac*, 4 in the cell, or 2.5 a nm²", "abbreviations": {"acac": "acetylacetonate, C5H7O2"}, "face": "Ru(0001)", "about": "Part of a network of reactions for the thermal atomic layer deposition of Ru on itself. The slab was cut from the crystal at rev-vdW-DF2's lattice (a = 2.711, c = 4.276 Å), and is 6.4 Å thick, with its lowest 50% of atoms held. In rev-vdW-DF2's tests of this slab with Cl, CO and an adatom, a finer k-mesh than the energies' moved an energy of adsorption by up to 0.01 eV (0.5%), a wider cell (where the site was the same) by 0.01 eV (0.6%), and more held layers by 0.07 eV (3.3%), where the percentages are of those energies' mean size.", "method": "Plane-wave PAW DFT in our DFT code. rev-vdW-DF2 made the structures and vibrations, from starts that learned potentials proposed, and r²SCAN+rVV10, optB88-vdW and RPBE are single points on those structures. optB88-vdW is close kin to rev-vdW-DF2, so their agreement shows little. RPBE has no dispersion, so it binds large fragments too weakly, to the slab and to each other. A star marks what is adsorbed. Energies are electronic, with no zero-point energy unless they say so. PET-MAD ran with D3 dispersion. The slab is Ru100, with its lowest 50 atoms held, in a cell of 1.59 nm² by 25 Å, with a dipole correction. Its k-mesh is 2×2 shifted for structures and 3×3 shifted for energies, which are extrapolated from a Gaussian smearing of 0.2 eV. Each energy had a search for lower electronic states. rev-vdW-DF2's also tested for a magnet, and the other methods have spin only where it found one. In a bond or a structure the slab's atoms are marked (s) and the layer's (l), and z is from the slab's highest atom under the layer alone. Atoms count as bonded within 1.22 times the sum of their covalent radii plus 0.1 Å, and hollows of different stacking aren't told apart. Wavenumbers are with the slab held still, so by the reduced mass the stretch of a bond to one of its atoms is too low, by up to about half where that atom is much the lighter. The layer is held still too, so the stretch of a heavy atom's bond to one of its light atoms can be several times too low. The layer's copies are spectators, and whatever the equation names is added to them. Every structure has that same count, which stay whole on the slab but are arranged anew, and its energy is taken against the layer alone, as its own search arranged it, which needn't be the lowest way. What is added can squeeze the spectators into the rest of a small cell, which can cost more than on a wide face at this coverage. Only a metal atom that is added, bare or in a complex, may bond to spectators, and not if one of its ligands is their like. Any other bond to one counts as another species, and so as another step. Whether such a layer would form, or last at a process's temperature, isn't tested here.", "the_layer_alone_in_rev-vdW-DF2": {"copies_by_their_bonds": {"C to 1 Ru (×2); O to 1 Ru (×2)": 2, "C to 1 Ru (×3); O to 1 Ru; O to 2 Ru": 1, "C to 1 Ru; H to 1 Ru (×2); O to 1 Ru (×2)": 1}}, "known_errors": ["Against 9 binding energies of H, O and small molecules on Ru, Rh and Ir, derived from measurements, the mean absolute error was 0.33 eV (29% of the mean size) in rev-vdW-DF2, 0.49 (43%) in r²SCAN+rVV10, 0.33 (29%) in optB88-vdW and 0.29 (25%) in RPBE. In rev-vdW-DF2, all of them were too strong. RPBE's error is mostly that of NH₃ and two alkanes, which it binds too weakly or not at all. In rev-vdW-DF2, 7 differences between them of over 0.2 eV (0.61 on average) were 25% off, and 100% had the right sign. So rev-vdW-DF2 missed our pass mark (0.2 eV and 25%, with differences under 50% off and 85% right in sign). Trends between faces are barely tested. No measured case had a halogen, a precursor or a large ligand, or was on Mo or a compound.", "That check is of clean faces. Among spectators only two values were checked, water's binding among O on Ru and CO's barrier to burning among O on Rh (with 0.44 of a layer, against the measured 0.5), and the mean absolute error was 0.18 eV (20% of the mean size) in rev-vdW-DF2, 0.33 (37%) in r²SCAN+rVV10, 0.18 (21%) in optB88-vdW and 0.27 (30%) in RPBE. These are too few for a pass.", "A lower arrangement may exist. A fragment that is no step's reactant has seldom had such a start.", "Of 161 random states and tops on covered faces, a search twice as long from another seed found one lower by over 0.1 eV for 29 (18%), by 1.12 eV at most, and only a higher one for 25. It found one for 1 of the 2 that had none.", "In 14 random cases with no spin in the narrower cells, VASP's r²SCAN+rVV10 gave the saddles' heights over their two ends within 0.008 eV of this program's on average (1.0% of their mean size), and 0.04 eV at worst."], "search": "The learned potential PET-MAD relaxed 73 starts, and then 32 changes to the lowest. Some were set aside, as a spectator broke up (13 starts); it bonded to a spectator (4 starts). Another learned potential relaxed the lowest again. DFT relaxed 4 of the proposed structures.", "reaction": "2 CH4(g) + H2O(g) → CH3CH2O* + 2.5 H2(g)", "its_energy_eV": {"covered": {"rev-vdW-DF2": 1.02, "r²SCAN+rVV10": 1.21, "optB88-vdW": 0.81, "RPBE": 2.29, "range": "1.48 eV, 111% of their mean size (0.40 eV without RPBE)", "signs": "agree"}, "clean": {"rev-vdW-DF2": 0.7, "r²SCAN+rVV10": 0.72, "optB88-vdW": 0.62, "RPBE": 1.83}}, "rise_from_the_clean_face_eV": {"rev-vdW-DF2": 0.32, "r²SCAN+rVV10": 0.49, "optB88-vdW": 0.19, "RPBE": 0.46, "range": "0.30 eV, 82% of their mean size (0.30 eV without RPBE)", "signs": "agree"}, "in_rev-vdW-DF2": {"bonded": "O to 2 Ru", "bonded_on_the_clean_face": "O to 3 Ru", "bonds_to_the_slab_Å": {"O8–Ru(s)": [2.12, 2.26]}, "own_bonds_Å": {"C1–H2": 1.1, "C1–H3": 1.1, "C1–H4": 1.1, "C1–C5": 1.52, "C5–H6": 1.1, "C5–H7": 1.11, "C5–O8": 1.44}, "bader_charge_e": -0.52, "bader_charges_e": {"C1": 0.01, "H2": -0.01, "H3": -0.01, "H4": 0.03, "C5": 0.47, "H6": 0.03, "H7": -0.01, "O8": -1.02}, "work_function_eV": {"the_layer_alone": 3.63, "with_it": 3.52}, "wavenumbers_cm-1": "82 103 123 176 219 261 320 474 788 831 1000 1069 1121 1251 1323 1348 1432 1436 1463 2852 2932 2935 2996 3018", "to_the_nearest_spectators_Å": ["O8–H(l) 2.38", "O8–H(l) 2.39", "H6–O(l) 2.55"], "structure_Å": "C1 0.00 0.00 3.85; H2 -0.59 0.16 4.76; H3 1.05 0.19 4.10; H4 -0.12 -1.05 3.53; C5 -0.50 0.95 2.77; H6 -0.41 2.00 3.10; H7 -1.56 0.75 2.55; O8 0.24 0.84 1.54; Ru(s) -0.74 1.63 -0.16; Ru(s) 0.52 -0.62 -0.17; H(l) 1.66 -0.99 2.09; H(l) 2.06 1.83 2.73; O(l) 0.18 4.17 1.89"}, "notes": ["Some of the clean face's values are from a cell of another width."], "doubts": ["Some of these results are doubtful; see the notes after them."], "notes_on_the_results": {"doubts": ["In rev-vdW-DF2 1 of 4 starts of CH3CH2O* didn't stay as they were. The lowest of those bonded to a spectator, or changed or pushed off one, 0.51 eV below the given state, which may be short-lived."]}, "run_times": ["a search for a fragment's layers with the learned potential PET-MAD (226 atoms): 8,138 s on 16 vCPUs (AMD EPYC).", "anneals by molecular dynamics, and relaxations with a learned potential, and not DFT (156 atoms): 108 s on one shared H100.", "relaxations with a learned potential, and not DFT, 2 runs (156 to 164 atoms): 3 to 5 s each on one shared H100.", "rev-vdW-DF2 relaxation of a slab in our DFT code, 8 runs (156 to 164 atoms): 301 to 1,389 s each on 16 vCPUs (AMD EPYC, Intel Xeon).", "a run of our DFT code that needed more memory (156 atoms): 382 s on 16 vCPUs (AMD EPYC).", "rev-vdW-DF2 single point on a slab in our DFT code, with a search for lower electronic states (156 atoms): 546 s on 32 vCPUs (AMD EPYC).", "a search for a fragment's poses with the learned potential PET-MAD (108 atoms): 538 s on 16 vCPUs (AMD EPYC).", "a search for a fragment's poses among spectators with the learned potential PET-MAD (164 atoms): 952 s on 16 vCPUs (AMD EPYC).", "rev-vdW-DF2 single point on a slab in our DFT code, with a search for lower electronic states, 4 runs (156 to 164 atoms): 96 to 1,074 s each on 16 vCPUs (AMD EPYC).", "r²SCAN+rVV10 single point on a slab in our DFT code, with a search for lower electronic states, 2 runs (156 to 164 atoms): 364 to 575 s each on 16 vCPUs (AMD EPYC).", "optB88-vdW single point on a slab in our DFT code, with a search for lower electronic states, 2 runs (156 to 164 atoms): 174 to 214 s each on 16 vCPUs (AMD EPYC, Intel Xeon).", "RPBE single point on a slab in our DFT code, with a search for lower electronic states, 2 runs (156 to 164 atoms): 124 to 143 s each on 16 vCPUs (AMD EPYC, Intel Xeon).", "rev-vdW-DF2 force constants of an adsorbate by finite differences in our DFT code, 2 runs (164 atoms): 1,045 to 2,186 s each on 16 vCPUs (AMD EPYC, Intel Xeon)."]}